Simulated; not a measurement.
{"formula": "Nb4Co2N", "space_group": "Fd-3m", "property": "magnetic ground state among collinear orders", "method": {"name": "r²SCAN", "program": "dft", "known_error": "On metals of V to Ni other than oxides and halides in our tests, it told rightly whether a magnet has a net moment or is an antiferromagnet in 82 of 96, made strong magnets' net moments 14% too large on average, and gave moments to 13 of 22 that have no magnetic order. Its competing phases and elements may have used one too. Put on one zero, their energies agreed within 0.13 meV per atom in nine of ten, but about one magnetic run in fifty ended in another state."}, "notes": ["The moments are spins alone, and a site's is that within a sphere whose radius is about 0.4 of its atom's shortest bond.", "A label such as Nb1 counts that element's sites, in the structure's order.", "Moments that are too large can reverse the polarisation's sign, as they do in iron.", "In our tests r²SCAN made most magnetic metals' net moments too large, a few by over half. A weak moment can be several times too large, and even a large one may not be real."], "caution": "Some of these results are doubtful; see the notes after them.", "structure": {"origin_choice": 2, "cell": {"a": 11.601}, "sites": [["Nb", "16c", 0, 0, 0], ["Nb", "48f", 0.4385, 0.125, 0.125], ["Co", "32e", 0.2076, 0.2076, 0.2076], ["N", "16d", 0.5, 0.5, 0.5]], "relaxed_in": "r²SCAN", "starting_structure": "a calculated one from the Materials Project"}, "values": {"magnetic_order": "ferromagnetic", "kind_of_order_is_decided_in_this_method": true, "net_moment_μB_per_formula_unit": 3.02, "magnetisation_T": 0.36, "site_moments_μB": {"Nb1": -0.08, "Nb2": 0.09, "Co": 1.41}, "spin_polarisation_at_fermi_level_percent": -74, "list_of_orders": [{"order": "parallel spins", "energy_meV_per_magnetic_atom": 0}, {"order": "spins opposed in half of the Co–Co pairs at 2.71 Å and 1/4 at 4.22 Å", "energy_meV_per_magnetic_atom": 47}, {"order": "spins opposed in none of the Co–Co pairs at 2.71 Å and half at 4.22 Å", "energy_meV_per_magnetic_atom": 65}, {"order": "spins opposed in 2/3 of the Co–Co pairs at 2.71 Å and half at 4.22 Å", "energy_meV_per_magnetic_atom": 71}]}, "ground_state": {"method": "r²SCAN", "program": "dft", "energy_above_hull_meV_per_atom": 0}, "notes_on_the_results": {"notes": ["By their coarse meshes of k-points, the list's energies can be several meV off.", "The polarisation is averaged over about 0.1 eV, and is negative since it favours the minority spin.", "This is the lowest state found from 11 collinear starts. The list's distances and energies, per Co, are from rougher runs with fewer k-points, on the structure relaxed from parallel spins. With the two compared states relaxed and with the full k-points, the best other state lies 42 meV per Co higher. The list leaves out further states, from +83 up."]}}